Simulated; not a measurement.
{"formula": "Be2(BO3)F", "space_group": "R-3c", "property": "Seebeck coefficient against doping and temperature", "of": {"carriers": "electrons"}, "method": {"name": "Boltzmann equation at a constant relaxation time, on r²SCAN's bands with spin–orbit coupling", "program": "The DFT code and BoltzTraP2 26.3.1", "known_error": "In our only tests with gaps over 1 eV in r²SCAN, on three oxides and TiCoSb, whose gaps reach 2.2 eV, it fell short of all 14 measured coefficients, typically by a third. Our checks add no k-points between the lines that a note describes, so a value can occasionally be off by several times what they show, above all where many bands cross near an edge, as in a supercell."}, "notes": ["Each mass is that of one parabolic band with as many electrons and the same conductivity or Seebeck coefficient.", "The values without an axis are for grains of all orientations side by side.", "While one sign of carrier conducts, the coefficient depends on how the relaxation time changes with energy, and not on its length. The second set of values has scattering in proportion to the density of states, which in doped crystals missed measurements by more, nearly always falling short, and sometimes had the wrong sign.", "The highest power factor is sought among the dopings of 10¹⁷ to 10²¹ per cm³ that give the coefficient the carriers' own sign, and leave the Fermi level within 0.5 eV of the gap.", "Doping only moves the Fermi level in the static crystal's bands, which is crude at 10²¹ per cm³. Phonon drag and polarons are left out, and whether the crystal can be so doped or so heated isn't calculated.", "The remaining notes are on the crystal's structure and ground state.", "The gap in r²SCAN is typically 20 to 30% too narrow, by our tests."], "structure": {"cell": {"a": 4.438, "c": 24.951}, "sites": [["Be", "12c", 0, 0, 0.0629], ["B", "6a", 0, 0, 0.25], ["O", "18e", 0.3087, 0, 0.25], ["F", "6b", 0, 0, 0]], "relaxed_in": "r²SCAN", "starting_structure": "a measured one from the Crystallography Open Database"}, "values": {"net_doping_per_cm3": [1e+18, 1e+19, 1e+20, 1e+21], "seebeck_coefficient_microvolt_per_K": {"300 K": [-432, -239, -83, null], "600 K": [-522, -325, -145, null], "900 K": [-575, -377, -189, null]}, "seebeck_coefficient_with_scattering_by_density_of_states_microvolt_per_K": {"300 K": [-388, -198, -57, null], "600 K": [-476, -281, -109, null], "900 K": [-528, -331, -148, null]}, "seebeck_coefficient_by_axis_microvolt_per_K": {"a": {"300 K": [null, null, -83, null], "600 K": [-521, -325, -145, null], "900 K": [-574, -377, -189, null]}, "c": {"300 K": [null, null, -83, null], "600 K": [-522, -326, -145, null], "900 K": [-575, -378, -190, null]}}, "conductivity_over_relaxation_time_1e18_per_ohm_m_s": {"300 K": [null, null, 4.5, null], "600 K": [0.045, 0.45, 4.4, null], "900 K": [0.044, 0.44, 4.4, null]}, "conductivity_over_relaxation_time_by_axis_1e18_per_ohm_m_s": {"a": {"300 K": [null, null, 3.9, null], "600 K": [0.039, 0.39, 3.9, null], "900 K": [0.039, 0.39, 3.8, null]}, "c": {"300 K": [null, null, 5.6, null], "600 K": [0.056, 0.56, 5.6, null], "900 K": [0.056, 0.55, 5.5, null]}}, "fermi_level_above_the_conduction_band_bottom_eV": {"300 K": [-0.06, 0.0, 0.12, null], "600 K": [-0.18, -0.06, 0.1, null], "900 K": [-0.32, -0.14, 0.07, null]}, "conductivity_mass_in_electron_masses": {"300 K": [null, null, 0.63, null], "600 K": [0.63, 0.63, 0.64, null], "900 K": [0.64, 0.64, 0.64, null]}, "seebeck_mass_in_electron_masses": {"300 K": [0.62, 0.62, 0.62, null], "600 K": [0.62, 0.62, 0.63, null], "900 K": [0.63, 0.63, 0.63, null]}, "highest_power_factor_over_relaxation_time_1e10_W_per_m_K2_s": {"300 K": null, "600 K": 9.4, "900 K": 17}, "doping_at_that_power_factor_per_cm3": {"300 K": null, "600 K": 1e+20, "900 K": 2e+20}, "seebeck_coefficient_at_that_power_factor_microvolt_per_K": {"300 K": null, "600 K": -132, "900 K": -133}, "gap_of_these_bands_eV": 6.87}, "ground_state": {"method": "r²SCAN", "program": "dft", "energy_above_hull_meV_per_atom": 0, "magnetic_order": "none"}, "notes_on_the_results": {"notes": ["The bands have a gap of 6.87 eV, against a gap of 6.87 eV without spin–orbit coupling.", "Within 0.3 eV of their bottom, the conduction bands have minima at Γ (one valley).", "The sums count the calculated bands' states within 1.2 eV of the band edges, with BoltzTraP2's limit on the Fermi function's argument (fd._FD_XMAX) set to 60. For the second set, our script finds the mean squared velocity at each energy in bins of 0.005 meV, on up to eight randomly shifted k-meshes.", "BoltzTraP2 interpolated the bands from 426 k-points that symmetry leaves distinct, and misses further points near the edges by about 1 meV. The crystal's lattice planes lie up to 8.3 Å apart, so each k-point near a band edge was put on a line of 16 across the zone, at right angles to those planes. As a check, the sums were repeated with lines of half as many, and with a Fourier series that is smoother from one line to the next, each time with other random shifts. That changes the given tables of Seebeck coefficients and conductivities by 5% or less, with a coefficient's size taken as at least 86 μV/K and at most 500. Any that it changes by over 5%, or doesn't give, is null, as is an axis's coefficient wherever its conductivity is. So is any mass or power factor that rests on one, or itself changes by over 10%, or whose best doping isn't settled.", "A Seebeck coefficient is also null where the Fermi level would lie over 0.5 eV beyond the gap, which wasn't calculated."]}, "run_times": {"this_property": ["r²SCAN+SOC single point with band energies, 2 runs (14 atoms, 64 k-points): 7 s (bands at 51 k-points) and 10 s (bands at 42 k-points) on 16 vCPUs (AMD EPYC).", "r²SCAN+SOC single point with band energies (14 atoms, 64 k-points, bands at 3 k-points): 7 s on 4 vCPUs (AMD EPYC).", "r²SCAN+SOC single point with band energies, 2 runs (14 atoms, 64 k-points, bands at 180 k-points): 48 to 66 s each on 4 vCPUs (Intel Xeon).", "BoltzTraP2, band interpolation and Boltzmann transport, 3 runs (14 atoms, 10 bands): from 15 s (218 irreducible k-points) to 16 s (426 irreducible k-points) on 4 vCPUs (AMD EPYC), summing to 46 s.", "BoltzTraP2, band interpolation and search for valleys (14 atoms, 10 bands, 72 irreducible k-points): 3 s on 4 vCPUs (AMD EPYC).", "Together these used 16 vCPU-minutes."]}}